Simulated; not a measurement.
{"formula": "HoTiGe", "space_group": "P4/nmm", "property": "vacancy", "of": {"defect": "Ge vacancy", "charge": 0}, "method": {"name": "r²SCAN supercell, relaxed in a fixed cell", "program": "our DFT code", "known_error": "In 25 pure metals the vacancy's energy was 0.3 eV from the measured one on average and up to 1.1 eV off; no alloy or metallic compound was checked, and of magnetic compounds only two oxides, whose O vacancies were 0.3 and 0.9 eV too high."}, "notes": ["It is in a ferromagnetic supercell of 48 atoms that repeats every 11.1 Å.", "The 4f electrons of Ho are held in the core, so their moments are left out, and their number can't change beside a vacancy.", "In the compound the chemical potential of Ge is at most its element's, and wherever it is lower, the vacancy costs less by as much.", "The remaining notes are on the crystal's structure and ground state.", "Ho is calculated as trivalent, with its 4f electrons held in the core, so their moment and levels are left out. Its PAW file is pslibrary's, regenerated with an added f projector that was set by agreement with VASP.", "r²SCAN can give a metal moments that are too large, or that the real one lacks, and can choose the wrong order."], "caution": "The crystal's structure or ground state is in some doubt; see the notes after the results.", "structure": {"origin_choice": 2, "cell": {"a": 4.024, "c": 7.67}, "sites": [["Ho", "2c", 0.25, 0.25, 0.3476], ["Ti", "2a", 0.75, 0.25, 0], ["Ge", "2c", 0.25, 0.25, 0.7555]], "relaxed_in": "r²SCAN", "starting_structure": "a measured one from the Crystallography Open Database"}, "values": {"formation_energy_with_its_atom_put_in_its_element_eV": 3.75, "the_same_with_no_atom_moved_eV": 3.78, "element_as": "Ge (space group Fd-3m)", "change_of_net_moment_without_4f_moments_muB": -0.8}, "ground_state": {"method": "r²SCAN", "program": "our DFT code", "energy_above_hull_meV_per_atom": 0, "magnetic_order_without_4f_moments": "ferromagnetic"}, "notes_on_the_results": {"notes": ["Relaxing moves the nearest atoms: 4 Ti by 0.01 Å outwards; 5 Ho by 0.01 Å outwards on average.", "A learned potential (PET-OMat) gave DFT its first guess, and found no other low minimum by pushing the atoms around this vacancy.", "The remaining notes are on the crystal's structure and ground state.", "Learned potentials relaxed some other structures of this formula and put them higher, and DFT didn't calculate them, so one may still be lower.", "A non-collinear magnetic order, of which none was calculated, is likely to be lower."]}, "run_times": {"this_property": ["The learned potential PET-OMat, relaxations of a supercell with a vacancy (47 atoms, 1 defect position): 25 s on 16 vCPUs (AMD EPYC).", "Our DFT code, r²SCAN relaxation in a fixed cell, 2 runs (16 k-points, spin-polarised, 4 steps): 53 s (47 atoms) and 88 s (48 atoms) on 16 vCPUs (AMD EPYC).", "Our DFT code, r²SCAN single point, 2 runs (6 atoms, spin-polarised): 17 s (128 k-points) and 52 s (1,152 k-points) on 4 vCPUs (AMD EPYC).", "Our DFT code, r²SCAN single point, 2 runs (47 atoms, spin-polarised): 49 s (16 k-points) and 4.8 min (144 k-points) on 16 vCPUs (AMD EPYC).", "Together these used 2.3 vCPU-hours.", "Its runs, timed or not, include those on the perfect crystal, but not any shared ones behind its element's energy."]}}